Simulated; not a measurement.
{"formula": "CaY2F8", "space_group": "Fmm2", "property": "elastic stiffness", "method": {"name": "r²SCAN, from the stresses under strains of about 1% with the atoms relaxed, at 0 K", "program": "dft", "known_error": "In our tests of r²SCAN on semiconductors and insulators without moments, the bulk modulus was typically 6% from the measured one (167 crystals), and the shear modulus 4%, mostly too high (57)."}, "notes": ["The constants are the independent ones, in Voigt's notation, with x along a and y in the plane of a and b.", "The remaining notes are on the crystal's structure and ground state.", "The gap of a halide in r²SCAN is typically 25 to 35% too narrow, by our tests."], "caution": "Some of these results are doubtful; see the notes after them.", "values": {"bulk_modulus_GPa": null, "shear_modulus_GPa": null, "young_modulus_GPa": null, "poisson_ratio": null, "elastically_stable": false, "elastic_constants_GPa": {"C11": 158, "C12": 28.0, "C13": 38.0, "C22": 142, "C23": 72.7, "C33": 113, "C44": 11.6, "C55": -12.0, "C66": 36.7}, "density_g_per_cm3": 3.84}, "structure": {"cell": {"a": 7.135, "b": 10.721, "c": 8.369}, "sites": [["Ca", "4a", 0, 0, 0], ["Y", "8c", 0, 0.1791, 0.4068], ["F", "4a", 0, 0, 0.2593], ["F", "4a", 0, 0, 0.5527], ["F", "8c", 0, 0.2281, 0.1462], ["F", "16e", 0.1922, 0.1404, 0.8957]], "relaxed_in": "r²SCAN", "starting_structure": "a calculated one from the Alexandria database"}, "ground_state": {"method": "r²SCAN", "program": "dft", "energy_above_hull_meV_per_atom": 52, "magnetic_order": "none"}, "notes_on_the_results": {"notes": ["The crystal is mechanically unstable, and has no moduli: the strain ε₅ lowers its energy."]}, "run_times": {"this_property": ["r²SCAN relaxation in a fixed cell for the elastic constants, 6 runs (11 atoms, 128 k-points): from 12 s (4 steps) to 18 s (5 steps) on 16 vCPUs (AMD EPYC), summing to 92 s.", "r²SCAN relaxation in a fixed cell for the elastic constants (11 atoms, 128 k-points, 1 step): 15 s on 4 vCPUs (AMD EPYC).", "Together these used 26 vCPU-minutes."]}}